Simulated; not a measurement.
{"step": "Ni(tmeda)Cl2* → NiCl2* + tmeda*", "abbreviations": {"tmeda": "tetramethylethylenediamine, C6H16N2"}, "face": "NiSi₂(111)", "about": "Part of a network of reactions for the thermal atomic layer deposition of NiSi2 on itself. The slab was cut from the crystal at rev-vdW-DF2's lattice (a = 5.437 Å), and is 10.9 Å thick, with its lowest 50% of atoms held and Si outermost. In rev-vdW-DF2 it had the lowest surface energy of 18 endings of 9 low-index faces that aren't polar, each in its smallest cell, at chemical potentials midway between those of the film's equilibria with its two neighbouring solids. In rev-vdW-DF2's tests of this slab with Cl, CO and an adatom, a finer k-mesh than the energies' moved an energy of adsorption by up to 0.02 eV (2.5%), a wider cell (where the site was the same) by 0.009 eV (1.1%), and more held layers by 0.01 eV (1.2%), where the percentages are of those energies' mean size.", "method": "Plane-wave PAW DFT in our DFT code. rev-vdW-DF2 made the structures and vibrations, from starts that learned potentials proposed, and r²SCAN+rVV10, optB88-vdW and RPBE are single points on those structures. optB88-vdW is close kin to rev-vdW-DF2, so their agreement shows little, and RPBE has no dispersion, so it binds large fragments too weakly. A star marks what is adsorbed. Each fragment is alone in its cell on a clean face, where a film that grows is crowded and rough. Energies are electronic, with no zero-point energy unless they say so. The slab is Ni48Si96, with its lowest 72 atoms held, in a cell of 1.54 nm² by 32.5 Å, with a dipole correction. Its k-mesh is 2×2 shifted for structures and 2×2 shifted for energies, which are extrapolated from a Gaussian smearing of 0.2 eV. Each energy had a search for lower electronic states. rev-vdW-DF2's also tested for a magnet, and the other methods have spin only where it found one. Wavenumbers are with the slab held still, so by the reduced mass the stretch of a bond to one of its atoms is too low, by up to about half where that atom is much the lighter. Reactants and products are each at their lowest found, and apart, from runs that aren't among those timed here. For a metal complex that any cycle doses, a whole silane, H2, O2, O3 and N2O, that is only among the forms in which it lands from the gas. Free molecules and solids were relaxed in rev-vdW-DF2 too, in cells and meshes of their own, and each method has one cutoff for them and the slab. Atoms count as bonded within 1.22 times the sum of their covalent radii plus 0.1 Å, and hollows of different stacking aren't told apart.", "search": "The learned potential PET-MAD began 64 scans, and refined the lowest. Another learned potential climbed from 32 copies of the lowest tops. DFT tried 3 of the lowest paths, and a lower one may exist. Moves between sites and conformers are taken to be faster than the step. One calculator jumped between all these structures, which is the likely cause of any warning on its trajectory's energy.", "known_errors": ["Against 15 barriers of small molecules on Ru, Rh, Ir and NiAl, derived from measurements (three are those of functionals that match molecular beams, one of them RPBE), the mean absolute error was 0.41 eV (46% of the mean size) in rev-vdW-DF2, 0.50 (55%) in r²SCAN+rVV10, 0.35 (39%) in optB88-vdW and 0.16 (18%) in RPBE. On average rev-vdW-DF2 put the 7 from the gas 0.56 eV (77%) too low, the 5 splittings on the surface 0.29 eV (31%) too low and the 3 recombinations 0.28 eV (22%) too high. In rev-vdW-DF2, 29 differences between them of over 0.2 eV (0.87 on average) were 58% off, and 86% had the right sign. So rev-vdW-DF2 missed our pass mark (0.2 eV and 25%, with differences under 50% off and 85% right in sign). RPBE met it. Trends between faces are barely tested. No measured case had a halogen, a precursor or a large ligand, or was on Mo or a silicide.", "In all 26 whole reactions that were checked against tabulated enthalpies (of metal halides, carbonyls and RuO₄), all four methods put the way from the gaseous precursor to the film too far uphill, by a mean 1.6 to 1.9 eV a molecule (47% to 57% of the mean size). Their spread doesn't show this error, and how it's shared among the steps is unknown.", "A random 162 steps were searched again on PET-MAD alone, about three times as hard and from another seed. In rev-vdW-DF2 its top was over 0.1 eV lower (about 14% of a typical barrier) in 24, and that much higher in 11. Only 10 of the lower ones were converged saddles that lead to the products, and those were at most 0.5 eV lower.", "As a test of the program alone, VASP made r²SCAN+rVV10 single points on the same structures for 1099 steps of smaller fragments without spin. Its barriers differed from our DFT code's by a mean 0.004 eV (0.6% of their mean size), and by at most 0.03."], "outcome": "On the lowest proposed path DFT couldn't converge this step's saddle, so the barrier is only an estimate, which may be too high or too low. The top is no stationary point: DFT relaxed it with its reacting coordinates held where PET-MAD's path was highest, and with springs on any other bond within the adsorbate that was about to part. Its distances from the slab were held too, as a first relaxation slid away from that point or was otherwise unsound. ", "reaction_energy_eV": {"rev-vdW-DF2": -1.04, "r²SCAN+rVV10": -0.65, "optB88-vdW": -0.91, "RPBE": -0.48, "range": "0.56 eV, 73% of their mean size (0.39 eV without RPBE)", "signs": "agree"}, "in_rev-vdW-DF2": {"apart": {"Ni(tmeda)Cl2*": "Cl to 1 Si (×2)", "NiCl2*": "Ni to 1 Ni and 2 Si; Cl to 1 Si (×2)", "tmeda*": "N to 1 Si (×2)"}, "at_the_top": {"bonds_to_the_slab_Å": {"Cl26–Si(s)": [2.24]}, "own_bonds_Å": {"Ni1–N6": 2.01, "C2–N6": 1.48, "N6–C7": 1.49, "N6–C11": 1.48, "C11–C14": 1.51, "Ni1–N17": 1.98, "C14–N17": 1.49, "N17–C18": 1.49, "N17–C22": 1.49, "Ni1–Cl26": 2.23, "Ni1–Cl27": 2.19}, "bader_charge_e": -0.23, "bader_charges_e": {"Ni1": 0.69, "C2": 0.28, "N6": -0.93, "C7": 0.29, "C11": 0.31, "C14": 0.29, "N17": -0.9, "C18": 0.28, "C22": 0.29, "Cl26": -0.63, "Cl27": -0.58}, "work_function_eV": {"clean": 4.74, "with_it": 3.11}, "moment_of_the_cell_μB": 0.34, "largest_move_of_a_slab_atom_Å": 0.05, "wavenumbers_cm-1": "12i 27 30 39 53 66 82 113 162 170 191 195 201 218 228 243 251 287 290 292 301 307 336 375 418 431 444 476 495 591 757 786 923 930 971 975 986 1031 1039 1071 1079 1102 1143 1169 1188 1218 1222 1259 1264 1331 1365 1377 1379 1406 1410 1413 1418 1420 1436 1439 1440 1443 1448 1459 1463 2895 2902 2906 2912 2915 2936 2982 3009 3014 3014 3015 3017 3050 3059 3061 3069", "structure_Å": "Ni1 0.00 0.00 3.73; C2 -2.17 1.55 2.94; H3 -1.45 2.35 3.12; H4 -3.20 1.94 3.02; H5 -2.02 1.18 1.92; N6 -1.97 0.42 3.87; C7 -2.95 -0.65 3.55; H8 -2.90 -0.90 2.49; H9 -2.74 -1.54 4.15; H10 -3.97 -0.28 3.78; C11 -2.17 0.85 5.28; H12 -3.15 1.35 5.39; H13 -2.18 -0.06 5.90; C14 -1.04 1.77 5.68; H15 -1.08 2.00 6.76; H16 -1.12 2.73 5.14; N17 0.26 1.15 5.33; C18 0.70 0.25 6.43; H19 1.64 -0.23 6.14; H20 0.83 0.83 7.36; H21 -0.06 -0.54 6.59; C22 1.28 2.22 5.17; H23 2.25 1.77 4.97; H24 1.32 2.83 6.10; H25 1.00 2.86 4.32; Cl26 -0.33 -1.55 2.16; Cl27 2.15 -0.33 3.50; Si(s) -0.56 -1.10 -0.02"}}, "notes": ["Ni(tmeda)Cl2* is taken as it lands from the gas, with no full bond from its Ni to the slab. A form with one may be much lower, and may be the one in which it lands on another face.", "Whatever has over nine atoms other than H is in a wider cell than the rest. Each energy is taken against its own cell's clean slab."], "doubts": ["Some of these results are doubtful; see the notes after them."], "notes_on_the_results": {"doubts": ["Each method takes the free molecule at its own lowest spin, with 0 unpaired electrons in rev-vdW-DF2, but 2 in r²SCAN+rVV10 and 2 in RPBE. On the surface they all began from rev-vdW-DF2's spin, so one that favours another may bind it too weakly, by up to several tenths of an eV.", "On PET-MAD the molecule broke as it landed in 57 of 112 tries, so it probably also has a faster way to split than this one."]}, "run_times": ["a search for a fragment's poses with the learned potential PET-MAD (171 atoms): 3,891 s on 16 vCPUs (Intel Xeon).", "a search for a step's saddles with the learned potential PET-MAD (171 atoms): 8,194 s on 16 vCPUs (AMD EPYC).", "rev-vdW-DF2 search for a saddle and its ends in our DFT code, with the learned potential PET-MAD choosing the steps (171 atoms): 8,102 s on 16 vCPUs (AMD EPYC).", "rev-vdW-DF2 relaxation of a slab in our DFT code (144 atoms): 56 s on 16 vCPUs (AMD EPYC).", "rev-vdW-DF2 single point on a slab in our DFT code, with a search for lower electronic states, 3 runs (144 to 171 atoms): 79 to 2,908 s each on 16 vCPUs (AMD EPYC, Intel Xeon).", "r²SCAN+rVV10 single point on a slab in our DFT code, with a search for lower electronic states, 2 runs (144 to 171 atoms): 226 to 2,149 s each on 16 vCPUs (AMD EPYC, Intel Xeon).", "optB88-vdW single point on a slab in our DFT code, with a search for lower electronic states, 2 runs (144 to 171 atoms): 64 to 377 s each on 16 vCPUs (AMD EPYC).", "RPBE single point on a slab in our DFT code, with a search for lower electronic states, 2 runs (144 to 171 atoms): 70 to 1,235 s each on 16 vCPUs (AMD EPYC, Intel Xeon).", "searches for saddles and their ends with a learned potential, and not DFT (171 atoms): 29 s on one shared H100.", "rev-vdW-DF2 relaxation of a held top in our DFT code, with the learned potential PET-MAD choosing the steps (171 atoms): 480 s on 16 vCPUs (Intel Xeon).", "rev-vdW-DF2 force constants of an adsorbate by finite differences in our DFT code, 5 runs (171 atoms): 1,681 to 5,299 s each on 16 vCPUs (AMD EPYC, Intel Xeon)."]}